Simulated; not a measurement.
{"material": "amorphous Sc₀.₉Hf₀.₁O₁.₅₅ on InP", "family": "amorphous insulators on silicon, germanium and other cubic channels", "design": {"channel": "InP", "host": "Sc", "guest": "Hf", "share": 0.1, "nitrogen": 0}, "what": "one cell of amorphous Sc₀.₉Hf₀.₁O₁.₅₅", "formula": "Hf4Sc36O62", "method": "Quenched from the melt with the learned potential PET-MAD, which also gave the vibrations, and relaxed with its cell in r²SCAN (our DFT code). The gap with vibrations is from one snapshot, so its difference from the gap at rest is noisy. A gap is at Γ. It passes over one filled level for every 20 anions, and up to as many empty ones that are spread over fewer than ten atoms. Our DFT code is version 0.2.0, and VASP is version 6.6.1, in our patched build r10. PET-MAD gives forces in two ways, as the gradient of its energy and by a quicker direct prediction, which needn't agree with it. This cell was quenched with the gradient, and the glasses in the method's own check against measurements with the direct forces. The optical permittivity is from r²SCAN in VASP.", "check_against_measurements": {"summary": "This method failed its check, against internal photoemission from one group on 12 channels and photoemission from seven groups on silicon. Between channels, a change in the insulator's conduction edge over the channel's valence edge was 0.68 eV off (root mean square), where 0.5 was allowed and predicting no change gives 0.70. A change of insulator was 0.69 eV off for electrons, against 0.64, and 0.87 for holes, against 0.92. Without silica, both were about twice as far off as predicting no change. Against internal photoemission, the conduction edges of insulators other than silica lay 0.5 eV too low on silicon, on average, and 0.5 eV too high on germanium. Barriers for holes were 0.7 eV too high on average, and Al₂O₃'s and HfO₂'s on silicon 0.9 to 2.3 eV too high. Nine of the alloy channels weren't compared, SiGe among them. The channel's gap, which the barrier for electrons subtracts, is unchecked, as are the density, the permittivity and the bonds.", "properties": {}}, "caveats": ["By our own rule, a cell is partly crystallised if its cations' strongest Bragg peak is over half a perfect crystal's. Glassy ones have 0.15 to 0.4 of it, and some lie between.", "The hybrid's gaps of these glasses can miss those of real films by about 2 eV either way. Silica's is 9.9 eV against a measured 8.9 (Afanas'ev and Stesmans, 2000)."], "quench_ps": 14.4, "partly_crystallised": false, "density_g_cm3": 4.424, "optical_permittivity_zz": 4.265, "gap_ev": {"r2scan": 4.36, "hse06": 5.614, "dielectric_dependent_pbe0": 6.22, "dielectric_dependent_pbe0_with_vibrations": 5.913}, "cations": {"Hf": {"anions_around": 6.5, "median_bond_angstrom": 2.105}, "Sc": {"anions_around": 6.0, "median_bond_angstrom": 2.114}}, "largest_force_left_ev_angstrom": 0.03, "structure_from_learned_potential": {"lattice_angstrom": [[10.794, 0.0, 0.0], [0.0, 10.794, 0.0], [0.0, 0.0, 10.794]], "sites_fractional": [["Hf", 0.6085, 0.3929, 0.6669], ["O", 0.9652, 0.4144, 0.6755], ["Sc", 0.8952, 0.0267, 0.161], ["Sc", 0.9925, 0.3537, 0.082], ["Sc", 0.4049, 0.251, 0.178], ["O", 0.0184, 0.3569, 0.9039], ["O", 0.4352, 0.1606, 0.5176], ["Sc", 0.2506, 0.4986, 0.1829], ["O", 0.8689, 0.7829, 0.3563], ["O", 0.2613, 0.6125, 0.0303], ["O", 0.7234, 0.0564, 0.8128], ["Sc", 0.4189, 0.4166, 0.9266], ["O", 0.8663, 0.5599, 0.4418], ["O", 0.2762, 0.9526, 0.5838], ["O", 0.6523, 0.4218, 0.2697], ["Sc", 0.7899, 0.3822, 0.4228], ["Sc", 0.4266, 0.7061, 0.0722], ["Sc", 0.7195, 0.6494, 0.5373], ["Hf", 0.1788, 0.6616, 0.8711], ["Sc", 0.9674, 0.7762, 0.7222], ["O", 0.7338, 0.0174, 0.5673], ["Sc", 0.1235, 0.351, 0.7501], ["O", 0.9465, 0.1222, 0.5323], ["O", 0.3465, 0.0788, 0.2205], ["Sc", 0.3346, 0.5492, 0.6525], ["O", 0.7101, 0.9782, 0.3045], ["O", 0.247, 0.4838, 0.8141], ["O", 0.3529, 0.6986, 0.5222], ["Sc", 0.8676, 0.4596, 0.8298], ["Sc", 0.1073, 0.0155, 0.8936], ["O", 0.4887, 0.9446, 0.4023], ["Sc", 0.6294, 0.1101, 0.4399], ["Sc", 0.6971, 0.9393, 0.9667], ["Sc", 0.0354, 0.5127, 0.5312], ["O", 0.7417, 0.3088, 0.7971], ["Sc", 0.7067, 0.2492, 0.1798], ["O", 0.5302, 0.8149, 0.1892], ["Sc", 0.881, 0.9334, 0.4652], ["Sc", 0.7127, 0.7932, 0.2593], ["O", 0.7564, 0.114, 0.0571], ["Sc", 0.5231, 0.0016, 0.2088], ["O", 0.0962, 0.838, 0.8481], ["O", 0.3036, 0.8556, 0.0498], ["Sc", 0.1594, 0.882, 0.1691], ["O", 0.9899, 0.9986, 0.3187], ["O", 0.2512, 0.8585, 0.3389], ["O", 0.7997, 0.6336, 0.1717], ["O", 0.0522, 0.9918, 0.0643], ["Sc", 0.4333, 0.7668, 0.3555], ["Sc", 0.4101, 0.939, 0.9207], ["O", 0.2291, 0.2167, 0.666], ["O", 0.1801, 0.1588, 0.432], ["O", 0.6477, 0.4779, 0.5018], ["O", 0.8037, 0.8201, 0.8488], ["O", 0.4921, 0.5106, 0.77], ["Sc", 0.4135, 0.8286, 0.6507], ["O", 0.3322, 0.7289, 0.7816], ["O", 0.9865, 0.3639, 0.4175], ["O", 0.9895, 0.6235, 0.8709], ["Sc", 0.323, 0.0296, 0.4074], ["Sc", 0.8819, 0.7176, 0.0038], ["O", 0.4951, 0.971, 0.7399], ["O", 0.8017, 0.8669, 0.0968], ["O", 0.0623, 0.4912, 0.1861], ["O", 0.8034, 0.2126, 0.3342], ["O", 0.5533, 0.3106, 0.0455], ["O", 0.1058, 0.6406, 0.399], ["O", 0.552, 0.8018, 0.9342], ["Sc", 0.5109, 0.493, 0.3727], ["O", 0.4384, 0.4243, 0.5509], ["Sc", 0.1719, 0.7797, 0.5042], ["Hf", 0.0057, 0.1903, 0.3627], ["O", 0.3954, 0.6112, 0.2479], ["Sc", 0.8256, 0.1593, 0.6817], ["O", 0.0343, 0.7453, 0.1418], ["Sc", 0.6909, 0.898, 0.701], ["O", 0.4926, 0.264, 0.7922], ["O", 0.0073, 0.1057, 0.7649], ["O", 0.5324, 0.0413, 0.0137], ["Sc", 0.3025, 0.3037, 0.4936], ["O", 0.7588, 0.5839, 0.9407], ["O", 0.2836, 0.0576, 0.8553], ["Sc", 0.6843, 0.5052, 0.0947], ["O", 0.2002, 0.438, 0.5747], ["O", 0.1075, 0.6632, 0.6536], ["O", 0.7287, 0.5399, 0.7082], ["O", 0.0362, 0.8928, 0.5746], ["Sc", 0.6351, 0.1995, 0.9113], ["O", 0.8214, 0.7942, 0.6034], ["O", 0.8104, 0.3735, 0.0726], ["Hf", 0.9637, 0.6369, 0.2799], ["O", 0.3538, 0.3724, 0.3138], ["O", 0.6021, 0.6842, 0.3888], ["Sc", 0.1107, 0.0695, 0.6087], ["O", 0.5855, 0.7456, 0.6632], ["O", 0.5587, 0.1785, 0.272], ["O", 0.7033, 0.2581, 0.5587], ["Sc", 0.6125, 0.6449, 0.836], ["O", 0.5215, 0.5586, 0.0048], ["O", 0.9993, 0.2018, 0.1772], ["Sc", 0.3898, 0.1261, 0.7046], ["O", 0.3009, 0.3608, 0.0659]]}, "structure_after_r2scan": {"lattice_angstrom": [[10.494, -0.049, 0.278], [-0.049, 10.95, 0.075], [0.278, 0.075, 10.868]], "sites_fractional": [["Hf", 0.6014, 0.3943, 0.6763], ["O", 0.9649, 0.4184, 0.6856], ["Sc", 0.8916, 0.0264, 0.1608], ["Sc", 0.015, 0.3577, 0.0627], ["Sc", 0.4081, 0.2595, 0.1856], ["O", 0.0159, 0.3028, 0.8922], ["O", 0.4356, 0.1674, 0.5114], ["Sc", 0.2474, 0.5047, 0.2221], ["O", 0.9015, 0.7911, 0.3331], ["O", 0.2898, 0.5902, 0.05], ["O", 0.715, 0.055, 0.8124], ["Sc", 0.3971, 0.4458, 0.9589], ["O", 0.8705, 0.5678, 0.4366], ["O", 0.2816, 0.9628, 0.5814], ["O", 0.6662, 0.4266, 0.2708], ["Sc", 0.7899, 0.3885, 0.4265], ["Sc", 0.4381, 0.7128, 0.0851], ["Sc", 0.7195, 0.652, 0.5447], ["Hf", 0.1735, 0.6564, 0.9237], ["Sc", 0.9638, 0.8167, 0.6987], ["O", 0.7245, 0.0264, 0.5631], ["Sc", 0.1279, 0.3573, 0.753], ["O", 0.9467, 0.1302, 0.5307], ["O", 0.3605, 0.083, 0.2153], ["Sc", 0.3359, 0.5542, 0.6711], ["O", 0.7393, 0.9753, 0.3012], ["O", 0.2415, 0.4871, 0.8345], ["O", 0.3507, 0.7044, 0.5247], ["Sc", 0.8611, 0.4438, 0.8438], ["Sc", 0.0947, 0.9844, 0.8907], ["O", 0.5008, 0.9599, 0.3918], ["Sc", 0.626, 0.1249, 0.4402], ["Sc", 0.6959, 0.9352, 0.9595], ["Sc", 0.0307, 0.5153, 0.5369], ["O", 0.734, 0.3052, 0.8001], ["Sc", 0.7396, 0.2562, 0.18], ["O", 0.546, 0.8282, 0.1872], ["Sc", 0.878, 0.9405, 0.446], ["Sc", 0.7304, 0.793, 0.2519], ["O", 0.7367, 0.1044, 0.0729], ["Sc", 0.5489, 0.0187, 0.1989], ["O", 0.0525, 0.8011, 0.8739], ["O", 0.2909, 0.8357, 0.0403], ["Sc", 0.1552, 0.8832, 0.1734], ["O", 0.005, 0.0146, 0.3076], ["O", 0.261, 0.8621, 0.3324], ["O", 0.8085, 0.6365, 0.1657], ["O", 0.0585, 0.9945, 0.0662], ["Sc", 0.4482, 0.7798, 0.3596], ["Sc", 0.4043, 0.9355, 0.919], ["O", 0.2169, 0.2143, 0.6657], ["O", 0.1858, 0.1703, 0.4226], ["O", 0.6472, 0.4846, 0.507], ["O", 0.7888, 0.8142, 0.8316], ["O", 0.4883, 0.5103, 0.7885], ["Sc", 0.3936, 0.8267, 0.6575], ["O", 0.3051, 0.7227, 0.7861], ["O", 0.9887, 0.3663, 0.425], ["O", 0.01, 0.5611, 0.9328], ["Sc", 0.3269, 0.0356, 0.3988], ["Sc", 0.8946, 0.7163, 0.9882], ["O", 0.4882, 0.9645, 0.736], ["O", 0.8142, 0.8667, 0.0808], ["O", 0.0589, 0.4803, 0.1912], ["O", 0.7984, 0.2167, 0.3515], ["O", 0.537, 0.3195, 0.0415], ["O", 0.1305, 0.6201, 0.3738], ["O", 0.5456, 0.8038, 0.9326], ["Sc", 0.5166, 0.5027, 0.3782], ["O", 0.4372, 0.4257, 0.5678], ["Sc", 0.1676, 0.7664, 0.4817], ["Hf", 0.0052, 0.1989, 0.3591], ["O", 0.4085, 0.6211, 0.2619], ["Sc", 0.8088, 0.1586, 0.674], ["O", 0.0612, 0.7296, 0.1218], ["Sc", 0.677, 0.9009, 0.695], ["O", 0.4891, 0.2479, 0.7795], ["O", 0.9905, 0.0157, 0.7466], ["O", 0.5231, 0.0404, 0.0035], ["Sc", 0.3016, 0.3098, 0.5026], ["O", 0.7661, 0.5899, 0.935], ["O", 0.2686, 0.0343, 0.8417], ["Sc", 0.6923, 0.5089, 0.094], ["O", 0.2014, 0.4505, 0.5869], ["O", 0.0673, 0.6777, 0.6259], ["O", 0.7294, 0.5391, 0.7104], ["O", 0.0441, 0.8997, 0.5364], ["Sc", 0.6121, 0.1981, 0.9119], ["O", 0.8148, 0.8088, 0.5851], ["O", 0.8188, 0.3803, 0.0488], ["Hf", 0.971, 0.6287, 0.2706], ["O", 0.3627, 0.3842, 0.3276], ["O", 0.616, 0.6933, 0.39], ["Sc", 0.1088, 0.0646, 0.5993], ["O", 0.5746, 0.7423, 0.6647], ["O", 0.5728, 0.1882, 0.2671], ["O", 0.6974, 0.2652, 0.5647], ["Sc", 0.6186, 0.6482, 0.8371], ["O", 0.5328, 0.5698, 0.0153], ["O", 0.9599, 0.2175, 0.1734], ["Sc", 0.3831, 0.1178, 0.6962], ["O", 0.2783, 0.3586, 0.0961]]}, "run_times": ["r²SCAN and HSE06 on the channel's crystal in our DFT code (8 atoms): 28 s on 16 vCPUs (AMD EPYC).", "melt and quench of the insulator on the channel with PET-MAD, 10 runs (248 atoms): 587 to 1,002 s each on 16 vCPUs (AMD EPYC, Intel Xeon).", "r²SCAN relaxation of the stack in our DFT code, 10 runs (248 atoms): 270 to 643 s each on 16 vCPUs (AMD EPYC, Intel Xeon).", "melt, quench and vibrations of the glass with PET-MAD, on its energy's gradient, 6 runs (102 atoms): 3,216 to 3,422 s each on 4 vCPUs (AMD EPYC).", "r²SCAN relaxation of the glass in our DFT code, 6 runs (102 atoms): 99 to 364 s each on 16 vCPUs (AMD EPYC, Intel Xeon).", "levels of the glass in our DFT code, once with HSE06 and twice with dielectric-dependent PBE0, 6 runs (102 atoms): 212 to 529 s each on 16 vCPUs (AMD EPYC, Intel Xeon)."]}